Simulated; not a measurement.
{"material": "amorphous SiO₂/largely crystalline HfO₂ with an oxide layer of 50% Be and 50% Tm", "family": "dipole layers between amorphous silica and largely crystalline hafnia", "design": {"dopant": "Be", "codopant": "Tm", "share": 50}, "added_cations_1e14_per_cm2": {"Be": 3.63, "Tm": 3.63}, "method": "Learned potentials made this structure. NEP89 quenched the two films, and PET-MAD relaxed them, and then, with every mass set to 25 u, melted the middle of the stack at 5000 K, held it at 3200 K for 4.5 ps, cooled it to 1400 K in 9 ps and then to 100 K, and relaxed it. r²SCAN in our DFT code at 500 eV (PAW, Γ point, dipole correction) then relaxed it for up to 12 steps, towards 0.12 eV/Å. Atoms tagged 0 stayed where the potentials put them, and those tagged 2 moved as one body. The undoped stacks' and crystalline oxides' values were calculated beforehand in our DFT code, with the same PAW files. A threshold shift is the vacuum step of a blank, which is the same stack with a layer of HfO₂, less this stack's. The learned potential is poor for open 4f shells, so it melted Lu in place of Tm, and only the DFT relaxation tells the two apart. There Tm is trivalent, with its 4f electrons held in the core, so their levels are left out of the gap.", "check_against_measurements": "This method missed its check: for six elements, differences between mean shifts were 0.32 V off, where 0.25 was allowed and predicting no change gives 0.44. That supports a large change's direction, and not its size. The other quantities are unchecked. No measured shift was compared for Be. No measured shift was compared for Tm.", "limits": "There is no silicon channel, gate metal or fixed charge, and the layer was put at the interface by hand. The potentials have no explicit long-range electrostatics. PET-MAD's energies favour large dipoles more than r²SCAN's do, so it probably exaggerates differences between layers. The slab's free faces can set its gap. The melt's height is fixed by an assumed volume for each oxide, which the added thickness mostly repeats.", "note": "This is one small glass. Its step scatters from glass to glass by 0.6 to 1.2 V, depending on the layer, so only the mean of many is a prediction. A state's shares are as our DFT code divides it among the atoms, and another division would give other shares.", "caution": "Some of these results are doubtful; see the notes after them.", "zero_of_the_shifts": "The blank only adds HfO₂ to HfO₂, which should shift nothing, yet its vacuum step lies 0.26 ± 0.05 V from that of the stack with no layer, for an unknown cause. So the zero of these shifts is unsure by about that much, and those from the blank were mostly more negative than the measured ones. This layer's mean shift is negative from the blank and positive from the stack with no layer, so the calculation doesn't show which way it moves a threshold.", "threshold_shift_of_all_cells_V": {"mean": -0.06, "standard_error": 0.083, "cells": 127, "mean_from_the_stack_with_no_layer": 0.203}, "r2SCAN": {"vacuum_step_hafnia_less_silica_eV": -1.155, "slab_gap_eV": 4.412, "highest_filled_state_shares": {"O": 0.95, "Si": 0.0, "Hf": 0.05, "Be": 0.0, "Tm": 0.0}, "lowest_empty_state_shares": {"O": 0.39, "Si": 0.0, "Hf": 0.61, "Be": 0.0, "Tm": 0.0}, "threshold_shift_V": 0.608, "largest_force_left_eV_per_angstrom": 0.114, "dopants": {"Be": {"effective_coordination_number": 3.02, "oxygen_bond_angstrom": 1.56, "share_of_its_oxygens_on_Si": 0.4, "share_of_its_oxygens_on_Hf": 0.6}, "Tm": {"effective_coordination_number": 5.68, "oxygen_bond_angstrom": 2.238, "share_of_its_oxygens_on_Si": 0.41, "share_of_its_oxygens_on_Hf": 0.77}}, "Si_O_Si_bridges": 41, "oxygens_on_one_Si": 14, "O_O_bonds": 0}, "structure_from_the_learned_potentials": {"cell_angstrom": [10.5, 10.5, 28.0], "elements": "O O Si Si O O O O O Si O O O Si Si Si O O Si O Si O O Si O Si O Si O O O O O O O Si Si O Si O Si Si Si O O O Si Si O Si O O O O Si O O Si O O O O O O Si O O O O O Si O Hf O O O O Hf Hf Hf O O O O O Hf O Hf O Hf O O O O Hf Hf O O Hf O O O Hf Hf Hf O O O O Hf O O Hf O O Hf Hf O O O O O O O O Hf O Hf O O O O Hf O O O Hf Hf O Hf O O Hf O Be Tm Tm O O O O Tm Be O O Be O O Be Tm O O", "tags": "010111000101001111101011001110110110000000100001010000011011101101010011221212221111212121112222121211121222112221121122122111121112122122211212111111111111111111", "positions_angstrom": [[4.548, 9.423, 6.135], [9.871, 3.409, 9.239], [1.286, 8.733, 8.744], [0.707, 2.544, 9.638], [4.401, 3.556, 14.534], [4.227, 3.012, 10.64], [8.358, 1.677, 8.306], [8.595, 7.397, 7.599], [8.01, 4.345, 7.411], [4.773, 6.308, 10.091], [7.079, 8.586, 5.646], [0.923, 1.432, 10.851], [4.397, 6.359, 8.522], [4.321, 5.8, 7.026], [5.716, 7.857, 12.118], [2.469, 9.981, 14.126], [9.012, 8.827, 9.779], [8.206, 5.538, 12.433], [8.371, 4.141, 13.28], [0.946, 1.65, 8.288], [9.368, 7.47, 9.034], [2.76, 8.645, 8.057], [5.897, 1.304, 9.53], [2.899, 4.11, 14.186], [8.089, 6.135, 5.42], [7.242, 4.876, 6.066], [1.988, 8.427, 14.563], [4.338, 1.749, 9.631], [2.349, 10.301, 12.545], [6.336, 0.711, 5.164], [4.808, 7.801, 10.761], [3.587, 5.497, 10.821], [6.229, 2.314, 7.203], [7.322, 7.852, 11.529], [8.513, 2.966, 12.158], [0.662, 1.818, 6.677], [0.393, 9.435, 6.07], [3.767, 2.085, 8.137], [6.037, 2.273, 5.605], [2.039, 2.406, 6.101], [8.977, 3.139, 7.875], [6.831, 1.205, 8.204], [2.014, 0.204, 10.98], [0.237, 0.528, 5.771], [6.647, 10.227, 7.583], [4.456, 2.57, 5.465], [3.451, 2.866, 6.72], [7.975, 1.418, 12.462], [1.895, 8.942, 5.628], [3.018, 4.014, 11.048], [9.952, 2.892, 6.592], [6.951, 3.549, 5.094], [3.434, 4.455, 7.002], [9.718, 8.455, 5.476], [8.378, 7.651, 6.012], [2.564, 3.886, 12.609], [1.779, 3.699, 10.051], [3.227, 8.516, 6.483], [6.432, 1.534, 12.888], [0.204, 4.782, 16.769], [3.42, 0.592, 10.281], [3.613, 6.975, 6.156], [8.932, 8.943, 14.063], [6.281, 5.692, 10.379], [6.135, 9.835, 6.085], [8.824, 6.234, 9.96], [0.512, 7.299, 8.921], [6.971, 0.088, 15.243], [0.296, 9.447, 7.683], [5.799, 5.492, 6.46], [7.665, 6.242, 11.061], [1.436, 9.424, 10.195], [1.36, 0.171, 21.376], [5.195, 8.925, 20.897], [6.187, 9.152, 17.123], [10.491, 0.175, 22.849], [3.456, 8.57, 17.668], [9.197, 1.92, 22.477], [1.359, 7.171, 21.375], [9.197, 8.919, 22.479], [2.714, 5.627, 17.441], [0.989, 8.814, 17.084], [9.398, 10.474, 16.012], [1.842, 3.288, 15.129], [5.24, 7.174, 22.855], [0.054, 8.916, 15.299], [8.052, 0.17, 22.905], [7.188, 7.1, 17.362], [2.472, 1.921, 21.093], [10.349, 5.324, 18.763], [3.607, 2.485, 17.595], [8.528, 5.778, 18.062], [10.492, 7.174, 22.85], [8.051, 3.671, 22.904], [3.944, 8.919, 22.48], [6.608, 7.171, 21.381], [4.658, 7.394, 15.691], [10.444, 5.427, 20.892], [2.811, 7.195, 16.285], [7.72, 1.921, 21.093], [8.838, 2.275, 17.018], [8.677, 8.512, 17.662], [7.594, 3.821, 17.752], [1.359, 3.671, 21.376], [5.03, 9.047, 18.816], [8.051, 7.17, 22.906], [5.24, 0.173, 22.854], [7.72, 5.422, 21.092], [3.002, 5.646, 14.714], [5.13, 1.896, 18.763], [7.722, 8.92, 21.093], [5.24, 3.673, 22.855], [3.944, 5.42, 22.481], [0.624, 7.156, 19.203], [1.202, 3.701, 19.103], [3.944, 1.92, 22.482], [7.708, 0.205, 17.32], [6.243, 7.375, 19.105], [10.445, 8.925, 20.893], [5.194, 5.426, 20.898], [0.976, 1.875, 17.178], [10.491, 3.672, 22.848], [2.799, 3.672, 22.904], [3.91, 0.266, 18.938], [9.095, 0.278, 18.824], [10.202, 1.956, 18.76], [6.352, 3.511, 19.234], [6.609, 0.17, 21.382], [6.434, 0.203, 19.153], [9.127, 3.637, 19.144], [3.861, 10.265, 14.96], [2.8, 0.17, 22.904], [5.641, 9.047, 15.015], [10.444, 1.926, 20.891], [2.473, 8.921, 21.089], [1.102, 0.125, 19.19], [9.196, 5.421, 22.478], [6.608, 3.671, 21.381], [5.193, 1.926, 20.897], [2.119, 3.744, 17.184], [5.548, 6.507, 12.948], [2.798, 7.171, 22.903], [10.3, 8.985, 18.774], [2.472, 5.421, 21.091], [8.515, 7.541, 14.568], [2.412, 0.166, 17.485], [10.328, 2.06, 15.279], [9.834, 6.876, 15.183], [5.543, 9.138, 13.047], [6.362, 1.943, 17.097], [6.468, 5.207, 16.752], [5.488, 5.536, 14.762], [8.459, 10.385, 14.614], [8.9, 1.178, 13.843], [1.219, 0.24, 14.878], [8.25, 9.311, 10.948], [7.078, 3.952, 14.275], [8.224, 0.212, 11.463], [10.084, 5.328, 15.415], [5.967, 2.146, 14.738], [9.63, 4.204, 14.369], [7.125, 7.428, 15.214]]}, "structure_after_r2SCAN": {"cell_angstrom": [10.5, 10.5, 28.0], "elements": "O O Si Si O O O O O Si O O O Si Si Si O O Si O Si O O Si O Si O Si O O O O O O O Si Si O Si O Si Si Si O O O Si Si O Si O O O O Si O O Si O O O O O O Si O O O O O Si O Hf O O O O Hf Hf Hf O O O O O Hf O Hf O Hf O O O O Hf Hf O O Hf O O O Hf Hf Hf O O O O Hf O O Hf O O Hf Hf O O O O O O O O Hf O Hf O O O O Hf O O O Hf Hf O Hf O O Hf O Be Tm Tm O O O O Tm Be O O Be O O Be Tm O O", "tags": "010111000101001111101011001110110110000000100001010000011011101101010011221212221111212121112222121211121222112221121122122111121112122122211212111111111111111111", "positions_angstrom": [[4.548, 9.423, 6.135], [9.847, 3.446, 9.228], [1.286, 8.733, 8.744], [0.698, 2.606, 9.58], [4.093, 3.554, 14.271], [4.209, 3.146, 10.563], [8.358, 1.677, 8.306], [8.595, 7.397, 7.599], [8.01, 4.345, 7.411], [4.644, 6.423, 10.09], [7.079, 8.586, 5.646], [0.896, 1.545, 10.822], [4.397, 6.359, 8.522], [4.321, 5.8, 7.026], [5.53, 8.311, 11.869], [2.268, 10.043, 14.026], [9.059, 8.891, 9.757], [7.929, 5.811, 12.48], [8.09, 4.296, 13.141], [0.946, 1.65, 8.288], [9.365, 7.513, 9.033], [2.76, 8.645, 8.057], [5.886, 1.338, 9.521], [2.603, 4.14, 13.97], [8.089, 6.135, 5.42], [7.242, 4.876, 6.066], [1.752, 8.495, 14.402], [4.341, 1.818, 9.633], [2.187, 10.384, 12.467], [6.336, 0.711, 5.164], [4.623, 7.979, 10.571], [3.482, 5.611, 10.856], [6.229, 2.314, 7.203], [7.14, 8.099, 11.346], [8.316, 3.208, 11.95], [0.662, 1.818, 6.677], [0.393, 9.435, 6.07], [3.767, 2.085, 8.137], [6.037, 2.273, 5.605], [2.039, 2.406, 6.101], [8.977, 3.139, 7.875], [6.831, 1.205, 8.204], [1.964, 0.298, 10.915], [0.237, 0.528, 5.771], [6.647, 10.227, 7.583], [4.456, 2.57, 5.465], [3.451, 2.866, 6.72], [7.767, 1.633, 12.156], [1.895, 8.942, 5.628], [2.937, 4.091, 10.921], [9.952, 2.892, 6.592], [6.951, 3.549, 5.094], [3.434, 4.455, 7.002], [9.718, 8.455, 5.476], [8.378, 7.651, 6.012], [2.294, 3.874, 12.396], [1.794, 3.776, 9.827], [3.227, 8.516, 6.483], [6.211, 1.765, 12.476], [-0.096, 4.985, 16.556], [3.403, 0.691, 10.305], [3.613, 6.975, 6.156], [8.669, 9.035, 13.741], [6.125, 5.842, 10.499], [6.135, 9.835, 6.085], [8.716, 6.342, 9.993], [0.512, 7.299, 8.921], [6.657, 0.069, 14.894], [0.296, 9.447, 7.683], [5.799, 5.492, 6.46], [7.52, 6.474, 11.04], [1.416, 9.497, 10.149], [0.769, 0.261, 21.069], [4.604, 9.015, 20.59], [5.68, 9.239, 16.764], [9.9, 0.265, 22.542], [2.96, 8.635, 17.343], [8.606, 2.011, 22.169], [0.768, 7.261, 21.068], [8.606, 9.01, 22.172], [2.523, 5.622, 17.148], [0.447, 8.98, 16.878], [9.044, 10.562, 15.71], [1.492, 3.436, 14.923], [4.649, 7.264, 22.548], [-0.234, 9.027, 15.032], [7.46, 0.261, 22.598], [6.617, 7.151, 17.05], [1.88, 2.011, 20.785], [9.782, 5.43, 18.482], [3.135, 2.504, 17.307], [8.019, 5.851, 17.661], [9.901, 7.264, 22.542], [7.46, 3.762, 22.596], [3.353, 9.01, 22.173], [6.017, 7.261, 21.074], [4.495, 7.329, 15.621], [9.853, 5.517, 20.585], [2.601, 7.17, 15.996], [7.128, 2.011, 20.786], [8.424, 2.431, 16.664], [8.088, 8.622, 17.44], [7.082, 3.862, 17.424], [0.768, 3.761, 21.068], [4.528, 9.126, 18.488], [7.46, 7.26, 22.599], [4.649, 0.263, 22.547], [7.129, 5.512, 20.785], [2.807, 5.709, 14.365], [4.662, 1.93, 18.445], [7.131, 9.011, 20.786], [4.649, 3.763, 22.548], [3.352, 5.511, 22.174], [0.07, 7.248, 18.907], [0.675, 3.82, 18.847], [3.353, 2.01, 22.175], [7.23, 0.18, 16.99], [5.697, 7.448, 18.813], [9.854, 9.016, 20.586], [4.602, 5.516, 20.591], [0.518, 2.001, 16.937], [9.9, 3.763, 22.54], [2.208, 3.762, 22.596], [3.408, 0.32, 18.664], [8.564, 0.403, 18.498], [9.676, 2.062, 18.456], [5.815, 3.572, 18.904], [6.018, 0.26, 21.075], [5.927, 0.248, 18.838], [8.574, 3.732, 18.845], [3.694, 10.268, 14.756], [2.208, 0.261, 22.597], [5.395, 8.96, 14.589], [9.853, 2.016, 20.583], [1.882, 9.012, 20.782], [0.544, 0.243, 18.918], [8.605, 5.511, 22.17], [6.017, 3.762, 21.074], [4.602, 2.017, 20.59], [1.702, 3.838, 17.012], [5.226, 7.238, 13.048], [2.207, 7.261, 22.595], [9.74, 9.094, 18.494], [1.881, 5.512, 20.784], [8.29, 7.618, 14.278], [1.889, 0.259, 17.225], [9.958, 2.176, 15.052], [9.618, 7.008, 14.909], [5.4, 9.673, 12.661], [5.924, 1.96, 16.772], [5.954, 5.231, 16.428], [5.182, 5.558, 14.445], [8.158, 10.459, 14.315], [8.57, 1.309, 13.581], [1.041, 0.332, 14.788], [8.218, 9.509, 10.797], [6.753, 4.003, 14.027], [8.13, 0.456, 11.146], [9.799, 5.483, 15.21], [5.629, 2.078, 14.381], [9.32, 4.326, 14.228], [6.936, 7.498, 14.987]]}, "notes_on_the_results": {"known_limit": "Where our DFT code holds a lanthanide's 4f shell in the core, it uses pslibrary's PAW files with an added f projector. That projector was set by agreement with VASP, so a repeat in VASP isn't wholly independent. "}, "run_times": ["melt and quench of 2 cells with the learned potential PET-MAD, 64 runs (162 atoms): 2,083 to 5,245 s each on 4 vCPUs (AMD EPYC, Intel Xeon).", "r²SCAN relaxation in our DFT code, 128 runs (162 atoms): 116 to 1,040 s each on 16 vCPUs (AMD EPYC, Intel Xeon).", "HSE06 single point in our DFT code, 4 runs (162 atoms): 441 to 1,067 s each on 16 vCPUs (AMD EPYC, Intel Xeon)."]}